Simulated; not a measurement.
{"formula": "Ba5Er8Zn4O21", "space_group": "I4/m", "property": "lattice thermal conductivity", "of": {"temperature_K": 600}, "method": {"name": "the phonons' Boltzmann equation with three-phonon, four-phonon and isotope scattering, and wave-like tunnelling between branches, on forces from r²SCAN", "program": "Our DFT code, phono3py 4.13 and FourPhonon 1.3, with our own scripts for the force constants", "known_error": "Our test against measurement left out runs that failed such a check."}, "notes": ["An element's sites are numbered in the order in which the structure lists them.", "Wavevectors q are in the reciprocal axes of the conventional cell.", "Our tests of these vibrations against measurement had no crystal with a partly filled 4f shell in the core.", "The remaining notes are on the crystal's structure and ground state.", "Er is calculated as trivalent, with its 4f electrons held in the core, so their moment and levels are left out. Its PAW file is pslibrary's, regenerated with an added f projector that was set by agreement with VASP.", "The gap in r²SCAN is usually too narrow, but the 4f levels that are left out, above all Pr's and Tb's, can really lie inside a wide gap, and make the real one narrower still."], "caution": "Some of these results are doubtful; see the notes after them.", "structure": {"cell": {"a": 13.642, "c": 5.661}, "sites": [["Ba", "2a", 0, 0, 0], ["Ba", "8h", 0.1398, 0.4641, 0], ["Er", "8h", 0.168, 0.7525, 0], ["Er", "8h", 0.3577, 0.5881, 0], ["Zn", "8h", 0.0405, 0.2498, 0], ["O", "2b", 0, 0, 0.5], ["O", "8h", 0.0386, 0.6294, 0], ["O", "16i", 0.0482, 0.8226, 0.2502], ["O", "16i", 0.1481, 0.2574, 0.2481]], "relaxed_in": "r²SCAN", "starting_structure": "a measured one from the Crystallography Open Database"}, "values": {"conductivity_W_per_m_K": null}, "ground_state": {"method": "r²SCAN", "program": "our DFT code", "energy_above_hull_meV_per_atom": 0, "magnetic_order_without_4f_moments": "none"}, "notes_on_the_results": {"notes": ["The conductivity isn't settled, since the mesh of phonons is too coarse for it.", "The solution itself came to 2.21 W/(m K), as a mean over directions. That and the figures below may be far off, and count as no values. The force constants were fitted to the forces in 38 randomly displaced supercells, with Born charges found by perturbation theory in our DFT code with r²SCAN.", "By direction, the solution came to 2.03 W/(m K) in the plane of a and b, and 2.56 along c.", "The heat capacity is 2.85 MJ/(m³ K). In displacements as large as classical thermal motion's, the cubic forces are 21% of the harmonic ones. The strongest bonds set that figure, which says little of a loosely held atom. Over all the modes, most of which carry little heat, the phonons' widths are on average 6.3% of their frequencies. Four-phonon collisions make 9% of the scattering of those that carry the heat.", "Half of the heat is carried by phonons below 49 cm⁻¹, and nine tenths below 160, in a spectrum that reaches 616. Half is carried by free paths of over 24 nm, in modes that hold 0.42% of the heat capacity. Half is carried by phonons that are faster than 2.7 km/s, and half by those that live longer than 6.9 ps. These medians follow whichever modes still carry the heat, so more scattering can raise them.", "By frequency, in steps of 50 cm⁻¹ from zero, the shares of the heat are 49, 36, 5, 2, 2, 1 and 2%, with 3% above 350. By branch, counted from the lowest at each wavevector, the first 6 carry 20, 27, 26, 4, 2 and 1%, and the other 108 together 20%.", "These are the 8 modes with the largest shares of the heat on this mesh of 126 wavevectors, each with its number of equivalent wavevectors, its frequency, speed and lifetime, and their joint share: branch 3 at q = (1/3, 0, 0), ×4, 43 cm⁻¹, 5.1 km/s, 15 ps, 11.9%; branch 2 at q = (1/3, 0, 1/7), ×8, 39 cm⁻¹, 3.1 km/s, 14 ps, 7.1%; branch 3 at q = (0, 0, 1/7), ×2, 50 cm⁻¹, 5.7 km/s, 12 ps, 6.1%; branch 3 at q = (1/3, 0, 1/7), ×8, 59 cm⁻¹, 4.7 km/s, 5.0 ps, 5.8%; branch 1 at q = (1/3, 0, 0), ×4, 19 cm⁻¹, 2.4 km/s, 22 ps, 3.8%; branch 2 at q = (1/3, 1/3, 0), ×4, 35 cm⁻¹, 2.8 km/s, 18 ps, 3.7%; branch 2 at q = (1/3, 0, 0), ×4, 22 cm⁻¹, 2.7 km/s, 15 ps, 3.5%; branch 1 at q = (1/3, 1/3, 1/7), ×8, 40 cm⁻¹, 2.6 km/s, 10 ps, 3.5%. The modes nearest Γ also stand for the longer waves that the mesh misses, so their shares, and those of the lowest frequencies, depend on the mesh.", "It would be 7% higher without four-phonon scattering, the same with one isotope of each element, and the same by relaxation times, which treat every collision as resisting the flow. Tunnelling between modes gives 33% of it, or 0.73 W/(m K), which is left out of the shares of the heat above. Our own correction for the longest sound waves, which phono3py's mesh samples poorly, gives 15% of the conductivity. In grains of 100 nm, whose walls scatter every phonon, it is 1.85 W/(m K), or 84% as much. That includes 0.73 W/(m K) of tunnelling, which was calculated again with the walls' scattering added to the modes' widths. Of the heat in those grains, tunnelling aside, half is carried below 54 cm⁻¹ and nine tenths below 215, and the lowest three branches carry 66%. With tunnelling, the conductivity within such a grain is 1.67 W/(m K) along a, 1.67 along b and 2.20 along c. Tunnelling isn't calculated again for the mean values without four-phonon scattering and with one isotope of each element, but is held at 0.73 W/(m K).", "By the fitted force constants, the lowest optical mode at Γ is 66 cm⁻¹, moving the atoms mostly along c, with 82% of its kinetic energy on Er (56% on Er1 and 25% on Er2) and 11% on O; and the lowest mode of the waves that double the cell, at q = (1/2, 1/2, 0), is 36 cm⁻¹, moving the atoms mostly along c, with 58% of its kinetic energy on Er (31% on Er2 and 27% on Er1), 18% on Ba (11% on Ba2) and 14% on O. Under 40 cm⁻¹ the fit can be off by tens of cm⁻¹, and can hide a weak instability. A mode can be low because its atoms are heavy, so these shares needn't show which atom is held most loosely.", "At 600 K its phonons are strongly damped. Heat then also shifts their frequencies, which is left out, and can change the value by a third or more. The 4f levels of Er, which scatter phonons and hold heat in a real crystal, are left out.", "A separate calculation of its harmonic spectrum, by frozen waves, found no imaginary mode at its own wavevectors."]}, "run_times": {"this_property": ["Drawing of randomly displaced supercells: 3 s on 4 vCPUs (Intel Xeon).", "Our DFT code, r²SCAN single point, 40 runs: from 24 s (190 atoms, 1 k-point) to 2.0 min (190 atoms, 4 k-points) on 16 vCPUs (Intel Xeon), summing to 33 min.", "Our DFT code, r²SCAN single point, 2 runs (114 atoms, 1 k-point): 38 to 39 s each on 4 vCPUs (Intel Xeon).", "Our DFT code, r²SCAN DFPT permittivity and Born charges with their ground state (38 atoms, 24 k-points, 24-point k-mesh for the field's response in a reduced basis): 9.2 min on 16 vCPUs (Intel Xeon).", "phono3py and FourPhonon, phonon Boltzmann transport with three-phonon scattering and randomly sampled four-phonon processes, after a fit of force constants to given forces (38 atoms, 126 three-phonon q-points): 5.8 min on 16 vCPUs (AMD EPYC).", "Together these used 13 vCPU-hours."]}}